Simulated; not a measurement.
{"formula": "Li2HfF6", "space_group": "P-31m", "property": "point defect", "of": {"defect": "S on F's site"}, "method": {"name": "HSE06 supercell at one k-point, with the atoms held where r²SCAN left them after a search in PBEsol, and corrected for its size", "program": "VASP 6.6.1, with our DFT code for the band gap and the permittivities, and pydefect 0.10.1 for the correction"}, "notes": ["Charges from +3 to −1 were calculated, in a supercell of 72 atoms whose images lie 9.9 Å apart. There, at one mean-value k-point, away from Γ, VASP relaxed 16 defect structures with PBEsol, and then, with r²SCAN, the best at each charge that the defect held. A relaxation stops, often at its first step in the second functional, once it is predicted to gain under 4 meV more in the first or 8 meV in the second, and that gain is counted. One that runs out of steps may have up to 50 meV left. The size correction (after Kumagai and Oba) uses a static permittivity of 7.9 to 9.8 by axis.", "The remaining notes are on the crystal's structure and ground state.", "The gap of a halide in r²SCAN is typically 25 to 35% too narrow, by our tests."], "caution": "Some of these results are doubtful; see the notes after them.", "structure": {"cell": {"a": 4.942, "c": 4.62}, "sites": [["Li", "2c", "1/3", "2/3", 0], ["Hf", "1b", 0, 0, 0.5], ["F", "6k", 0.3293, 0, 0.2442]], "relaxed_in": "r²SCAN", "starting_structure": "a measured one from the Crystallography Open Database"}, "values": {"host_band_gap_eV": 9.9, "stable_charges": [3, 2, 1, 0, -1], "further_charges_may_be_stable": true, "transition_levels": [{"charges": "+3/+2", "above_valence_band_eV": 3.14, "below_conduction_band_eV": 6.76}, {"charges": "+2/+1", "above_valence_band_eV": 3.16, "below_conduction_band_eV": 6.74}, {"charges": "+1/0", "above_valence_band_eV": 4.35, "below_conduction_band_eV": 5.55}, {"charges": "0/-1", "above_valence_band_eV": 5.21, "below_conduction_band_eV": 4.69}]}, "ground_state": {"method": "r²SCAN", "program": "our DFT code", "energy_above_hull_meV_per_atom": 0, "magnetic_order": "none"}, "notes_on_the_results": {"notes": ["VASP then ran HSE06 on five of the defect's structures and on the perfect cell, with the atoms held. Those are the states that were stable in r²SCAN or might become so, and the hybrid hasn't tested any other charge. The valence-band top is the perfect cell's highest level, moved by r²SCAN's step from its k-point to the true top, and the gap of 9.9 eV is HSE06's by our DFT code. These values leave out spin–orbit coupling, which narrows the ground state's gap by 0.08 eV.", "As the Fermi level rises through the gap, the defect's charge goes from +3 to +2, then +1, then 0, then −1. (+3/+2) lies 3.14 eV above the valence-band top and 6.76 eV below the conduction-band bottom. (+2/+1) lies 3.16 eV above the valence-band top and 6.74 eV below the conduction-band bottom. (+1/0) lies 4.35 eV above the valence-band top and 5.55 eV below the conduction-band bottom. (0/−1) lies 5.21 eV above the valence-band top and 4.69 eV below the conduction-band bottom.", "Counting from the valence-band top, the study from r²SCAN's energies, in the same gap, has (+3/+2) at 2.85 eV; (+2/+1) at 3.21 eV; (+1/0) at 4.07 eV; (0/−1) at 5.21 eV.", "At a charge of −1, it has 2 Li at 2.31 Å, 2 Hf at 2.34 to 2.65 Å and 3 F at 2.77 Å, where F had 2 Li at 2.00 Å, 1 Hf at 2.01 Å and 3 F at 2.87 to 2.90 Å, and lies 0.6 Å off the site. At a charge of 0, with one unpaired electron and 82% of the atoms' spin on one S, it has 2 Li at 2.40 Å, 2 Hf at 2.48 to 2.87 Å and 6 F at 2.75 to 2.92 Å, where F had 2 Li at 2.00 Å, 1 Hf at 2.01 Å and 6 F at 2.87 to 2.90 Å, and lies 0.5 Å off the site. At a charge of +1, it has 1 F at 1.76 Å, where F had 2 Li at 2.00 Å and 1 Hf at 2.01 Å (of which 2 Li are now 2.37 Å away and 1 Hf is now 2.50 Å away), and lies 0.4 Å off the site, and one F atom has moved 0.7 Å towards the defect's site. At a charge of +2, with one unpaired electron and 77% of the atoms' spin on one S, it has 1 F at 1.64 Å, where F had 2 Li at 2.00 Å and 1 Hf at 2.01 Å (of which 2 Li are now 2.51 Å away and 1 Hf is now 2.63 Å away), and lies 0.4 Å off the site, and one F atom has moved 0.8 Å towards the defect's site. At a charge of +3, it has 2 F at 1.61 Å, where F had 2 Li at 2.00 Å and 1 Hf at 2.01 Å (of which 2 Li are now 2.42 to 2.99 Å away and 1 Hf is now 2.98 Å away), and lies 1.2 Å off the site, and one Li atom has moved 1.4 Å away from the defect's site.", "No charge more positive than +3 was calculated, though it may reach one, so a level may be missing. Only the nearest neighbours are listed, so longer bonds may be left out.", "The charge +2 is stable by only 0.01 eV, which is within this method's error, so it may not be stable at all. HSE06 often makes so wide a gap too narrow, by a few tenths of an eV or, in the widest, by over 2 eV, so levels may lie further from one edge or both than is given, and one just inside the true gap may be missed.", "The remaining notes are on the crystal's structure and ground state.", "Learned potentials relaxed some other structures of this formula and put them higher, and DFT didn't calculate them, so one may still be lower."], "on_the_method": {"known_error": "Only two deep acceptors' levels were checked, which were 0.06 and 0.13 eV deeper than measured."}}, "run_times": {"this_property": ["Our DFT code, r²SCAN single point (9 atoms, 5×5×5 k-mesh): 7 s on 4 vCPUs (Intel Xeon).", "Our DFT code, HSE06 single point with band energies (9 atoms, 4×4×4 k-mesh, bands at 2 k-points): 8 s on 16 vCPUs (AMD EPYC).", "Our DFT code, r²SCAN single point with band energies (9 atoms, 252 k-points, bands at 4 k-points): 10 s on 4 vCPUs (Intel Xeon).", "Our DFT code, r²SCAN DFPT Γ-point phonons, permittivity and Born charges with their ground state (9 atoms, 5×5×5 k-mesh, further k-points of its own for the field's response): 13 s on 16 vCPUs (Intel Xeon).", "pydefect, finite-size charge corrections, 21 runs: 2 to 3 s each on 4 vCPUs, summing to 48 s.", "Its runs, timed or not, include those on the perfect crystal, and the semilocal search for the defect's structures."]}}